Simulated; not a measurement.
{"series": "Exchange of hydroxide, oxide or water for H₄SiO₄, to give W(VI) with n × silicate, at a net charge of 0", "what_changes": "the number of ligands, n", "about": "These values are gathered from the members' own records, and the series may have further members that aren't given here. A pair of members is compared in the methods that have both. The methods disagree on it if two put it in opposite orders, each by more than any stated margin, and it's otherwise too close to tell if one is within that margin. Signs are counted likewise. A percentage is null where the mean size is within the margin. Agreement between methods doesn't show that they're right.", "quantities": [{"quantity": "log₁₀ K of exchange, with 12 outer waters", "methods_and_checks": ["Single points in def2-TZVPD and SMD water, with any CCSD(T) in a local approximation (DLPNO) and near its basis limit, on B3LYP-D4's structures and vibrations of the lowest forms that a learned potential proposed, at 25 °C. Any CCSD(T) has ωB97M-V's outer waters. All methods share their arrangements, which scatter by about 6 kJ/mol a solute, so small differences between members may be chance. We found too few measured constants of this sort to check it. As a rough guide, this is the check of our binding constants. Against 553 binding constants that were measured, or follow from measured constants, ωB97M-V's values with 12 outer waters were 2.5 powers of ten off on average (50% of their mean size), with a mean error of +1.8.", {"for": ["n = 1"], "about": "The local approximation can err more for a metal's oxo ions than for other species. On seven such reactions it was within 0.04 eV of canonical CCSD(T) for four, and off by 1.0, 2.2 and 2.3 powers of ten for the rest, the last being for HMnO₄'s pKa with no outer waters, which it puts at −2.0 against the canonical −4.3 (about 50% off)."}], "members": [{"member": "n = 1", "note": "[WO₂(OH)₂(H₂O)₂] + H₄SiO₄ ⇌ [WO₂(H₃SiO₄)(OH)(H₂O)₂] + H₂O.", "ωB97M-V": 0.7, "PBE0-D3(BJ)": 0.9, "r²SCAN-D4": -0.3, "CCSD(T)": 0.8}, {"member": "n = 2", "note": "[WO₂(H₃SiO₄)(OH)(H₂O)₂] + H₄SiO₄ ⇌ [WO₂(H₃SiO₄)₂(H₂O)₂] + H₂O.", "ωB97M-V": 0.9, "PBE0-D3(BJ)": -0.1, "r²SCAN-D4": -1.1}], "agreement": {"margin": 0.5, "all methods": {"on_each_member's_sign": {"agree": 0, "disagree": 1, "too_close_to_tell": 1}, "on_each_pair's_order": {"agree": 0, "disagree": 0, "too_close_to_tell": 1}}, "PBE0-D3(BJ) against ωB97M-V": {"on_each_member's_sign": {"agree": 1, "disagree": 0, "too_close_to_tell": 1}, "on_each_pair's_order": {"agree": 0, "disagree": 0, "too_close_to_tell": 1}, "mean_difference": -0.4, "mean_absolute_difference_as_percent_of_the_mean_size": 75.0, "mean_absolute_difference_in_changes_between_members_as_percent_of_their_mean_size": null}, "r²SCAN-D4 against ωB97M-V": {"on_each_member's_sign": {"agree": 0, "disagree": 1, "too_close_to_tell": 1}, "on_each_pair's_order": {"agree": 0, "disagree": 0, "too_close_to_tell": 1}, "mean_difference": -1.5, "mean_absolute_difference_as_percent_of_the_mean_size": 187.5, "mean_absolute_difference_in_changes_between_members_as_percent_of_their_mean_size": null}}}, {"quantity": "log₁₀ K of exchange, with no outer waters", "methods_and_checks": ["Single points in def2-TZVPD and SMD water, with any CCSD(T) in a local approximation (DLPNO) and near its basis limit, on B3LYP-D4's structures and vibrations of the lowest forms that a learned potential proposed, at 25 °C. Each species' form was chosen by ωB97M-V, allowing for outer waters, and so needn't be its lowest without them, or in another method. We found too few measured constants of this sort to check it. As a rough guide, this is the check of our binding constants. Against 553 binding constants that were measured, or follow from measured constants, ωB97M-V's values with no outer waters were 9.3 powers of ten off on average (185% of their mean size), with a mean error of +9.3.", {"for": ["n = 1"], "about": "The local approximation can err more for a metal's oxo ions than for other species. On seven such reactions it was within 0.04 eV of canonical CCSD(T) for four, and off by 1.0, 2.2 and 2.3 powers of ten for the rest, the last being for HMnO₄'s pKa with no outer waters, which it puts at −2.0 against the canonical −4.3 (about 50% off)."}], "members": [{"member": "n = 1", "note": "[WO₂(OH)₂(H₂O)₂] + H₄SiO₄ ⇌ [WO₂(H₃SiO₄)(OH)(H₂O)₂] + H₂O.", "ωB97M-V": 1.7, "PBE0-D3(BJ)": 2.0, "r²SCAN-D4": 1.7, "LC-ωPBE-D3(BJ)": 2.2, "CCSD(T)": 1.9}, {"member": "n = 2", "note": "[WO₂(H₃SiO₄)(OH)(H₂O)₂] + H₄SiO₄ ⇌ [WO₂(H₃SiO₄)₂(H₂O)₂] + H₂O.", "ωB97M-V": 0.3, "PBE0-D3(BJ)": 0.6, "r²SCAN-D4": 0.2, "LC-ωPBE-D3(BJ)": 0.7}], "agreement": {"margin": 0.5, "all methods": {"on_each_member's_sign": {"agree": 1, "disagree": 0, "too_close_to_tell": 1}, "on_each_pair's_order": {"agree": 1, "disagree": 0}}, "PBE0-D3(BJ) against ωB97M-V": {"on_each_member's_sign": {"agree": 1, "disagree": 0, "too_close_to_tell": 1}, "on_each_pair's_order": {"agree": 1, "disagree": 0}, "mean_difference": 0.3, "mean_absolute_difference_as_percent_of_the_mean_size": 30.0, "mean_absolute_difference_in_changes_between_members_as_percent_of_their_mean_size": 0.0}, "r²SCAN-D4 against ωB97M-V": {"on_each_member's_sign": {"agree": 1, "disagree": 0, "too_close_to_tell": 1}, "on_each_pair's_order": {"agree": 1, "disagree": 0}, "mean_difference": -0.05, "mean_absolute_difference_as_percent_of_the_mean_size": 5.0, "mean_absolute_difference_in_changes_between_members_as_percent_of_their_mean_size": 7.1}, "LC-ωPBE-D3(BJ) against ωB97M-V": {"on_each_member's_sign": {"agree": 1, "disagree": 0, "too_close_to_tell": 1}, "on_each_pair's_order": {"agree": 1, "disagree": 0}, "mean_difference": 0.45, "mean_absolute_difference_as_percent_of_the_mean_size": 45.0, "mean_absolute_difference_in_changes_between_members_as_percent_of_their_mean_size": 7.1}}}, {"quantity": "the product's shortest bond from the centre to that ligand, in Å", "methods_and_checks": ["B3LYP-D4 in C-PCM water, with no outer waters. Each species' form was chosen by ωB97M-V, allowing for outer waters, and so needn't be its lowest without them, or in another method."], "members": [{"member": "n = 1", "note": "In [WO₂(H₃SiO₄)(OH)(H₂O)₂].", "B3LYP-D4": 1.948}, {"member": "n = 2", "note": "In [WO₂(H₃SiO₄)₂(H₂O)₂].", "B3LYP-D4": 1.937}]}]}